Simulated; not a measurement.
{"formula": "Fe2Ni3Pt", "space_group": "C2/m", "property": "magnetic ground state among collinear orders", "method": {"name": "r²SCAN", "program": "dft", "known_error": "On metals of V to Ni other than oxides and halides in our tests, it told rightly whether a magnet has a net moment or is an antiferromagnet in 82 of 96, made strong magnets' net moments 14% too large on average, and gave moments to 13 of 22 that have no magnetic order. Its competing phases and elements may have used any of our builds. Put on one zero, their energies agreed within 0.13 meV per atom in nine of ten, but about one magnetic run in fifty ended in another state."}, "notes": ["The moments are spins alone, and a site's is that within a sphere whose radius is about 0.4 of its atom's shortest bond.", "A label such as Fe1 counts that element's sites, in the structure's order.", "The values with spin–orbit coupling rest on a further run, with no atom moved and the spins started along c. All the others leave it out.", "Moments that are too large can reverse the polarisation's sign, as they do in iron.", "r²SCAN puts the magnetic metals Cr, Fe and Co too low in energy beside many of their compounds, so one that has been made can seem unstable, most of all where that element is among its competing phases.", "In our tests r²SCAN made most magnetic metals' net moments too large, a few by over half. A weak moment can be several times too large, and even a large one may not be real."], "caution": "Some of these results are doubtful; see the notes after them.", "values": {"magnetic_order": "ferromagnetic", "kind_of_order_is_decided_in_this_method": true, "net_moment_μB_per_formula_unit": 8.61, "magnetisation_T": 1.4, "site_moments_μB": {"Fe1": 3.16, "Fe2": 3.16, "Ni1": 0.77, "Ni2": 0.8, "Ni3": 0.77, "Pt": 0.38}, "spin_polarisation_at_fermi_level_percent": -58, "with_spin_orbit": {"sizes_of_spin_moments_μB": {"Fe": 3.14, "Ni": 0.76, "Pt": 0.36}, "net_spin_moment_μB_per_formula_unit": 8.51}, "without_it_on_the_same_k_points": {"sizes_of_spin_moments_μB": {"Fe": 3.15, "Ni": 0.77, "Pt": 0.37}, "net_spin_moment_μB_per_formula_unit": 8.53}, "list_of_orders": [{"order": "parallel spins", "energy_meV_per_magnetic_atom": 0}, {"order": "spins opposed in none of the Fe1–Fe2 pairs at 2.64 Å, all of the Fe2–Fe2 pairs at 2.75 Å, all of the Fe1–Fe1 pairs at 2.84 Å and none of the Fe1–Fe2 pairs at 4.20 Å", "energy_meV_per_magnetic_atom": 30}, {"order": "spins opposed in none of the Fe1–Fe2 pairs at 2.64 Å, none of the Fe2–Fe2 pairs at 2.75 Å, all of the Fe1–Fe1 pairs at 2.84 Å and none of the Fe1–Fe2 pairs at 4.20 Å", "energy_meV_per_magnetic_atom": 44}, {"order": "spins opposed in all of the Fe1–Fe2 pairs at 2.64 Å, all of the Fe2–Fe2 pairs at 2.75 Å, none of the Fe1–Fe1 pairs at 2.84 Å and none of the Fe1–Fe2 pairs at 4.20 Å", "energy_meV_per_magnetic_atom": 66}]}, "structure": {"cell": {"a": 13.193, "b": 3.554, "c": 7.369, "beta": 123.88}, "sites": [["Fe", "4i", 0.0871, 0, 0.2306], ["Fe", "4i", 0.2595, 0, 0.1513], ["Ni", "4i", 0.0838, 0, 0.6978], ["Ni", "4i", 0.2481, 0, 0.6187], ["Ni", "4i", 0.4182, 0, 0.5411], ["Pt", "4i", 0.4108, 0, 0.0395]], "relaxed_in": "r²SCAN", "starting_structure": "a calculated one from the Alexandria database"}, "ground_state": {"method": "r²SCAN", "program": "dft", "energy_above_hull_meV_per_atom": 64}, "notes_on_the_results": {"notes": ["By their coarse meshes of k-points, the list's energies can be several meV off.", "The polarisation is averaged over about 0.1 eV, and is negative since it favours the minority spin.", "This is the lowest state found from 27 collinear starts. The list's distances and energies, per Fe or Ni atom, are from rougher runs with fewer k-points, on the structure relaxed from parallel spins. With the two compared states relaxed and with the full k-points, the best other state lies 28 meV per Fe or Ni atom higher. The list leaves out further states, from +56 up."]}}